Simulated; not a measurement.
{"formula": "Ba2V3F10", "space_group": "C2/m", "property": "Bader charges", "method": {"name": "r²SCAN+U (U = 1 eV on V), with Bader's analysis of the density", "program": "our DFT code", "known_error": "In our tests on over 100 crystals, our DFT code's and VASP's mean charges of an element differed by 0.01 e in the median, and by about 0.3 e at most, in perchlorates, where our DFT code's match a calculation with all the electrons."}, "notes": ["A Bader charge is not an oxidation state: in a salt it's usually smaller, and in an alloy it also counts how the atoms share the space.", "Our own script averages the atoms' charges, and gives any maximum of the density on a bond between two like atoms of a non-metal or metalloid to those atoms.", "The remaining notes are on the crystal's structure and ground state.", "In our tests on five chlorides and bromides, the gap in r²SCAN with a U was up to 1.5 eV too narrow. We have tested no fluoride, whose gap may be several eV too narrow.", "r²SCAN+U can choose the wrong magnetic order, or give one to a crystal that really has none."], "values": {"mean_charges_e": {"Ba": 1.74, "V": 1.61, "F": -0.83}, "mean_basin_volumes_Å3": {"Ba": 23.2, "V": 10.1, "F": 13.5}}, "structure": {"cell": {"a": 18.862, "b": 6.108, "c": 7.894, "beta": 111.04}, "sites": [["Ba", "4i", 0.1144, 0, 0.7184], ["Ba", "4i", 0.2191, 0, 0.3205], ["V", "4g", 0, 0.2432, 0], ["V", "4i", 0.3209, 0, 0.9775], ["V", "4i", 0.4262, 0, 0.5362], ["F", "4e", 0.25, 0.25, 0], ["F", "4h", 0, 0.2599, 0.5], ["F", "4i", 0.0141, 0, 0.1913], ["F", "4i", 0.2604, 0, 0.7059], ["F", "4i", 0.3674, 0, 0.2574], ["F", "4i", 0.483, 0, 0.8145], ["F", "8j", 0.1144, 0.232, 0.035], ["F", "8j", 0.1511, 0.2586, 0.4766]], "relaxed_in": "r²SCAN+U (U = 1 eV on V)", "starting_structure": "a calculated one from the Alexandria database"}, "ground_state": {"method": "r²SCAN+U", "program": "our DFT code", "energy_above_hull_meV_per_atom": 0, "magnetic_order": "antiferromagnetic"}, "run_times": {"this_property": ["Our DFT code, r²SCAN+U single point with Bader charges (30 atoms, 96 k-points, spin-polarised): 1.8 min on 16 vCPUs (AMD EPYC)."]}}